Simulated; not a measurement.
{"formula": "BaCaMg17", "space_group": "R3m", "property": "phonon-limited electrical resistivity", "method": {"name": "Harmonic phonons and their coupling to the electrons by linear response in r²SCAN, without spin–orbit coupling, and then the Boltzmann equation, whose result our own script scales to the converged plasma energy", "program": "dft", "known_error": "In our tests it gave 0.35 to 1.6 times the measured resistivities of 37 compounds, and typically 0.85 times."}, "notes": ["Ba and Ca are ordered here on sites with like surroundings, over which a real sample may mix them at random. The resistivity is the ordered model's. Scattering by disorder is left out, and can far outweigh the phonons', so the disordered alloy's may be many times higher.", "The mesh of phonons stands for a supercell 13 Å wide. The electrons' smearing of 0.4 eV, with which the phonons were calculated, can hide a weak charge-density wave. For the sums over the Fermi surface, the phonons and their coupling were interpolated onto a much denser mesh.", "The resistivity that is given without an axis is the inverse of the conductivity's mean over directions, the mean free path is a mean too, and the plasma energy a root mean square.", "In our tests on 20 superconductors, λ in r²SCAN was typically 1.5 times the value inferred from experiment."], "caution": "Some of these results are doubtful; see the notes after them.", "values": {"resistivity_300K_microohm_cm": 26, "resistivity_by_axis_300K_microohm_cm": {"a": 28, "c": 24}, "resistivity_rise_300K_percent_per_K": 0.37, "resistivity_77K_microohm_cm": 3.9, "resistivity_of_8nm_wire_along_best_of_three_axes_300K_microohm_cm": 46, "current_weighted_mean_free_path_300K_nm": 8.3, "drude_lifetime_300K_fs": 14, "electronic_thermal_conductivity_by_wiedemann_franz_300K_W_per_m_K": 28, "plasma_energy_eV": 3.6, "plasma_energy_by_axis_eV": {"a": 3.6, "c": 3.7}, "root_mean_square_fermi_speed_1e6_m_per_s": 0.5, "states_of_both_spins_at_fermi_level_per_eV_per_atom": 0.52, "electron_phonon_coupling_lambda": 0.31, "transport_electron_phonon_coupling": 0.3, "phonon_energy_below_which_half_of_the_transport_coupling_lies_meV": 19, "phonon_energy_below_which_half_of_the_resistivity_at_77K_lies_meV": 15}, "structure": {"cell": {"a": 10.503, "c": 15.395}, "sites": [["Ba", "3a", 0, 0, 0.0002], ["Ca", "3a", 0, 0, 0.326], ["Mg", "3a", 0, 0, 0.5611], ["Mg", "3a", 0, 0, 0.758], ["Mg", "9b", 0.1683, 0.8317, 0.1472], ["Mg", "9b", 0.1681, 0.8319, 0.4955], ["Mg", "9b", 0.17, 0.83, 0.8417], ["Mg", "18c", 0.0387, 0.3695, 0.328]], "relaxed_in": "r²SCAN", "starting_structure": "a calculated one from the Alexandria database"}, "ground_state": {"method": "r²SCAN", "program": "dft", "energy_above_hull_meV_per_atom": 11, "magnetic_order": "none"}, "notes_on_the_results": {"notes": ["The density of states is averaged over much less than 0.1 eV, and a mean over that range differs from it.", "In μΩ cm, the resistivity is 1207 times the transport coupling, λ_tr, over the square of the plasma energy in eV, times 0.95 for how fully 300 K excites the phonons, and times 1.00 for the rest: the current favours the states that scatter least, and the bands change within kT of the Fermi level. The rise with temperature and the value at 77 K are by Ziman's formula, which at 77 K lay 10 to 80% above the full Boltzmann equation in our tests.", "The wire is a square one along c, the best of three directions at right angles, whose walls scatter every electron diffusely. Wires in other directions may differ: in our two tests on cubic metals, they gave up to 7% more in NiAl, and about twice as much in ReO₃.", "The mean free path isn't scaled to the converged plasma energy, and its convergence with the mesh for the Fermi surface wasn't checked. With an eighth of the points on the mesh for the Fermi surface, the resistivity comes out within 1%, and the wire's differs by under 1%. The full mesh's density of states is within 3% of the converged one. The phonons' own mesh wasn't refined. At q = (0, 0, 1.5) and q = (0.5, 0, 0.5) in the reciprocal axes of the cell that is given, where a distortion would double the primitive cell, the phonons are merely interpolated, so an instability there could be missed."]}, "run_times": {"this_property": ["r²SCAN single point (19 atoms, 3×3×3 k-mesh): 23 s on 4 vCPUs (Intel Xeon).", "r²SCAN single point (19 atoms, 200 k-points): 23 s on 16 vCPUs (Intel Xeon).", "r²SCAN relaxation (19 atoms, 108 k-points, 2 steps): 12 s on 16 vCPUs (Intel Xeon).", "r²SCAN DFPT electron–phonon coupling with its ground state, Boltzmann resistivity and Eliashberg equations (19 atoms, 108 k-points, 4-point q-mesh, 2,048-point fine k- and q-mesh): 1.7 h on 60 vCPUs (Intel Xeon).", "Together these used 101 vCPU-hours."]}}